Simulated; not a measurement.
{"formula": "C6H11N3", "space_group": "C2/c", "property": "doping limits", "method": {"name": "r²SCAN+rVV10 supercells of the charged native defects, at one k-point, corrected for their size, and set against HSE06's band edges", "program": "VASP 6.6.1, with our DFT code for the band edges and the permittivity, and pydefect 0.10.1 for the correction", "known_error": "Where two crystals' limits differed by 0.75 eV or more, the one with the lower value had reached the higher measured carrier density in 26 of 26 p-type pairs, mostly against three oxides, and 36 of 47 n-type ones, and in wide gaps the limits can be too hopeful by 0.7 eV or more."}, "notes": ["A limit is the Fermi level at which the first of these native defects costs nothing, and says nothing of whether a dopant dissolves or is shallow.", "The remaining notes are on the crystal's structure and ground state.", "In a crystal of molecules, the gap in r²SCAN+rVV10 was typically 35 to 45% narrower than by G₀W₀ in our tests."], "caution": "Some of these results are doubtful; see the notes after them.", "values": {"host_band_gap_eV": 5.37, "p_type_limit_above_valence_band_eV": null, "n_type_limit_below_conduction_band_eV": null, "growth_for_these_limits": "the only one that competing phases leave"}, "structure": {"cell": {"a": 18.629, "b": 7.373, "c": 9.602, "beta": 101.21}, "sites": [["C", "8f", 0.049, 0.2235, 0.0972], ["C", "8f", 0.0766, 0.3555, -0.0039], ["C", "8f", 0.1001, 0.0807, 0.6864], ["C", "8f", 0.1586, 0.1373, 0.0509], ["C", "8f", 0.1558, 0.2173, 0.6544], ["C", "8f", 0.2286, 0.1232, 0.6586], ["H", "8f", 0.0089, 0.1883, 0.4318], ["H", "8f", 0.0447, 0.3409, 0.8872], ["H", "8f", 0.0459, 0.1421, 0.6764], ["H", "8f", 0.0605, 0.2759, 0.207], ["H", "8f", 0.072, 0.4965, 0.0274], ["H", "8f", 0.1162, 0.0299, 0.7958], ["H", "8f", 0.137, 0.2745, 0.5484], ["H", "8f", 0.1619, 0.3268, 0.7321], ["H", "8f", 0.2321, 0.2841, 0.3751], ["H", "8f", 0.2481, 0.4186, 0.2321], ["H", "8f", 0.2653, 0.0922, 0.0396], ["N", "8f", 0.0951, 0.067, 0.0851], ["N", "8f", 0.1529, 0.3031, 0.002], ["N", "8f", 0.2185, 0.0318, 0.0621]], "relaxed_in": "r²SCAN+rVV10", "starting_structure": "a measured one from the Crystallography Open Database"}, "ground_state": {"method": "r²SCAN+rVV10", "program": "our DFT code", "energy_above_hull_meV_per_atom": 141, "magnetic_order": "none"}, "notes_on_the_results": {"notes": ["The limits are from vacancies of C, H and N; interstitial C, H and N; the antisites C on H, C on N, H on C, H on N, N on C and N on H. Of the sites of C and H, only three each were calculated. Net charges are in brackets, with any spin. The elements' usual charges are no guide here, so each is taken with its electrons paired at growing charges of both signs, up to one that is too great for it, and beyond 4 only as far as its ions' full charges lead. Unpaired electrons are tried where one of those states has a level for them. A listed state needn't be the defect's stable one anywhere in the gap, and at a high charge may include carriers that the host traps beside it. A defect that rebuilds its bonds in a way that wasn't calculated may cost less, which would make a limit too hopeful. The supercell has 160 atoms, and its images lie 10.0 Å apart. There, at one mean-value k-point, away from Γ, VASP relaxed 275 defect structures with PBEsol, and then, with r²SCAN+rVV10, each defect's best at each charge that it held. A relaxation stops, often at its first step in the second functional, once it is predicted to gain under 4 meV more in the first or 8 meV in the second, and that gain is counted. One that runs out of steps may have up to 50 meV left. The size correction (after Kumagai and Oba) uses a static permittivity of 2.9 to 3.5 by axis.", "Aligned by the mean electrostatic potential, HSE06's valence-band top lies 0.54 eV below r²SCAN+rVV10's, and its conduction-band bottom 0.44 eV above r²SCAN+rVV10's, whose gap is 4.39 eV with the supercell's settings. HSE06 can make a gap this wide too narrow, and both limits too hopeful. In our tests the limits were up to 0.7 eV too hopeful in main-group oxides and nitrides, and the gaps fell shortest in salts, while those of titanates and a tantalate were about right. The chemical potentials are bounded by the crystal's competing phases, calculated in our DFT code with r²SCAN+rVV10 at 0 K, and by H₂ and N₂ at 1000 K and 1 bar, with free energies from CODATA and the NIST-JANAF tables. Any lower form of its own formula is ignored. These energies put the crystal 141 meV per atom above its competing phases of other formulas, so it is taken as level with them, which narrows the chemical potentials' range or fixes them. No growth is in equilibrium with so unstable a crystal. Its own atoms' chemical potentials are on average 0.14 eV higher than those that are used, and one element's may be many times that, which could shift a limit either way.", "p-type limit: not settled, since the atoms didn't settle around C on N (+) and the whole cell rearranged around one form of H on C (+), which might pin first. The structures that did settle put it at 1.21 eV or more, counted from the valence-band top into the gap. With the Fermi level at that value, the N vacancy (+) costs nothing. This is with chemical potentials, counted from the elements at 0 K, of 0.00 eV for C, −0.32 eV for H and −0.49 eV for N, in equilibrium with elemental C, solid CH₄ from the Materials Project and solid NH₃ from the Materials Project. By these energies the crystal can't form from H₂ and N₂ at 1000 K and 1 bar (−0.71 eV for H and −1.03 eV for N).", "In that growth, with the Fermi level at the valence-band top, the formation energies, in the order in which the donors would pin it, are −1.21 eV for the N vacancy (+), −1.13 eV for interstitial H (+), −0.91 eV for N on C (+), −0.74 eV for the H vacancy (+), 0.37 eV for H on C (+), 1.96 eV for the C vacancy (2+), 1.77 eV for the C vacancy (+, spin 1/2), 1.90 eV for interstitial N (+) and 5.06 eV for C on H (+). Where a defect costs more at a greater charge, by these energies it never takes that charge with the Fermi level in the gap. For interstitial C (2+), a lower form of interstitial N (+), a lower form of C on H (+), C on H (3+), H on C (3+), H on N (2+) and N on H (2+) there is only a rough estimate from PBEsol, by which each would pin the Fermi level later. Around the N vacancy (+), one H atom nearby moves 1.4 Å towards the site, and then has 1 C at 1.09 Å, while 3 other H atoms move 0.8 to 1.0 Å, and 4 atoms have between them formed 1 H–N bond of 1.01 Å and 1 C–C bond of 1.50 Å.", "n-type limit: not settled, since the atoms didn't settle around the C vacancy (2−), which might pin first. The structures that did settle put it at 1.30 eV or more, counted from the conduction-band bottom into the gap. With the Fermi level at that value, C on N (−) costs nothing. This is in the same growth.", "In that growth, with the Fermi level at the conduction-band bottom, the formation energies, in the order in which the acceptors would pin it, are −1.30 eV for C on N (−), −1.11 eV for H on C (−), −1.08 eV for interstitial H (−), −0.46 eV for the N vacancy (−), −0.25 eV for interstitial N (−), −0.09 eV for H on N (−, spin 1/2), −0.05 eV for the H vacancy (−), 0.24 eV for H on C (2−, spin 1/2), 1.08 eV for H on C (3−), 0.84 eV for H on N (2−), 0.51 eV for N on C (−) and 1.03 eV for C on H (−). Where a defect costs more at a greater charge, by these energies it never takes that charge with the Fermi level in the gap. For the C vacancy (4−), the N vacancy (3−), interstitial C (2−), a lower form of interstitial N (−), interstitial N (3−), a lower form of C on H (−), C on H (3−), a lower form of H on C (3−), a lower form of H on N (2−), N on C (3−), N on C (5−) and N on H (2−) there is only a rough estimate from PBEsol, by which each would pin the Fermi level later. C on N (−) has 3 C at 1.39 to 1.50 Å, where N had 3 C at 1.39 to 1.46 Å.", "The C vacancy (4+), the C vacancy (3+), the H vacancy (3+), the H vacancy (2+), the N vacancy (3+), the N vacancy (2+), interstitial C (4+), interstitial C (3+), interstitial H (3+), interstitial H (2+), interstitial N (3+), interstitial N (2+), C on N (3+), C on N (2+), H on N (4+), H on N (3+), N on C (3+), N on C (2+), N on H (4+) and N on H (3+) are left out, since each doesn't hold that charge here, and takes electrons from the valence band or from distant atoms. The H vacancy (3−), the H vacancy (2−), interstitial C (4−), interstitial H (3−), interstitial H (2−), C on N (3−), C on N (2−), H on N (4−), N on C (7−) and N on H (4−) are left out, since each doesn't hold that charge here, and gives electrons to the conduction band or to distant atoms. Whether a defect holds a charge was tested only in PBEsol or r²SCAN, so a state that is left out might be held with the Fermi level between r²SCAN's band edge and HSE06's.", "The remaining notes are on the crystal's structure and ground state.", "Its volume ends 6% smaller than in the measured structure from which it began. The calculation leaves out thermal and zero-point expansion."]}, "run_times": {"this_property": ["Our DFT code, r²SCAN single point, 2 runs (80 atoms): 8 s (15 k-points) and 40 s (72 k-points) on 16 vCPUs (Intel Xeon).", "Our DFT code, r²SCAN single point with band energies, 3 runs (80 atoms): from 11 s (15 k-points, bands at 16 k-points) to 25 s (15 k-points, bands at 51 k-points) on 16 vCPUs, summing to 54 s.", "Our DFT code, HSE06 single point with band energies (80 atoms, 9 k-points, bands at 2 k-points): 4.7 min on 16 vCPUs (Intel Xeon).", "Our DFT code, r²SCAN DFPT Γ-point phonons, permittivity and Born charges with their ground state (80 atoms, 15 k-points, further k-points of its own for the field's response): 3.6 min on 16 vCPUs (Intel Xeon).", "pydefect, finite-size charge corrections, 296 runs: 2 to 4 s each on 4 vCPUs, summing to 12 min.", "Our DFT code, r²SCAN DFPT permittivity and Born charges with their ground state (80 atoms, 15 k-points, further k-points of its own for the field's response): 17 s on 16 vCPUs (AMD EPYC).", "Our DFT code, RPA@r²SCAN dielectric matrix at one q-point with its ground state (80 atoms, 3 k-points, 2,699 empty bands, 100 eV screening cutoff): 4.8 min on 16 vCPUs (Intel Xeon).", "Our DFT code, DD-RSH-CAM single point (80 atoms, 9 k-points): 2.8 min on 16 vCPUs (Intel Xeon).", "Our DFT code, DD-RSH-CAM's screened stand-in single point with band energies (80 atoms, 9 k-points, bands at 3 k-points): 7.4 min on 16 vCPUs (Intel Xeon).", "Its runs, timed or not, include those on the perfect crystal, and any on an element, but not those behind its hull of competing phases."]}}